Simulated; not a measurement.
{"series": "Loss of F from GaFₙCl₃₋ₙ as a radical, in the gas", "what_changes": "the number of F ligands, n", "about": "These values are gathered from the members' own records, and the series may have further members that aren't given here. A pair of members is compared in the methods that have both. The methods disagree on it if two put it in opposite orders, each by more than any stated margin, and it's otherwise too close to tell if one is within that margin. Signs are counted likewise. A percentage is null where the mean size is within the margin. Agreement between methods doesn't show that they're right.", "quantities": [{"quantity": "the reaction's enthalpy at 298 K, in kJ/mol", "methods_and_checks": ["Single points, in Gaussian bases, on PBE0-D3(BJ) structures, with shared vibrational and spin–orbit terms. CCSD(T) is in a triple-zeta basis, with MP2's correction to quadruple zeta. A member may never have been made. The check that follows covers only the members that are marked as within it. On 36 measured main-group bond enthalpies (nearly all to H, halogens or alkyls, and none of them to Ga or In), ωB97M-V is off by a mean of 10 kJ/mol (3.1%), and passes the marks that were set beforehand."], "members": [{"member": "GaFCl2", "ωB97M-V": 500.8, "PBE0-D3(BJ)": 487.6, "r²SCAN-D4": 497.5, "ωB97M(2)": 506.5, "CCSD(T)": 509.8}, {"member": "GaF2Cl", "ωB97M-V": 498.5, "PBE0-D3(BJ)": 486.5, "r²SCAN-D4": 495.3, "ωB97M(2)": 503.1, "CCSD(T)": 509.2}, {"member": "GaF3", "ωB97M-V": 494.5, "PBE0-D3(BJ)": 483.6, "r²SCAN-D4": 491.0, "ωB97M(2)": 497.8, "CCSD(T)": 506.8}], "agreement": {"margin": 4.0, "all methods": {"on_each_member's_sign": {"agree": 3, "disagree": 0}, "on_each_pair's_order": {"agree": 0, "disagree": 0, "too_close_to_tell": 3}}, "PBE0-D3(BJ) against ωB97M-V": {"on_each_member's_sign": {"agree": 3, "disagree": 0}, "on_each_pair's_order": {"agree": 0, "disagree": 0, "too_close_to_tell": 3}, "mean_difference": -12.0, "mean_absolute_difference_as_percent_of_the_mean_size": 2.4, "mean_absolute_difference_in_changes_between_members_as_percent_of_their_mean_size": 36.5}, "r²SCAN-D4 against ωB97M-V": {"on_each_member's_sign": {"agree": 3, "disagree": 0}, "on_each_pair's_order": {"agree": 1, "disagree": 0, "too_close_to_tell": 2}, "mean_difference": -3.33, "mean_absolute_difference_as_percent_of_the_mean_size": 0.7, "mean_absolute_difference_in_changes_between_members_as_percent_of_their_mean_size": 4.8}, "ωB97M(2) against ωB97M-V": {"on_each_member's_sign": {"agree": 3, "disagree": 0}, "on_each_pair's_order": {"agree": 1, "disagree": 0, "too_close_to_tell": 2}, "mean_difference": 4.53, "mean_absolute_difference_as_percent_of_the_mean_size": 0.9, "mean_absolute_difference_in_changes_between_members_as_percent_of_their_mean_size": 38.1}, "CCSD(T) against ωB97M-V": {"on_each_member's_sign": {"agree": 3, "disagree": 0}, "on_each_pair's_order": {"agree": 0, "disagree": 0, "too_close_to_tell": 3}, "mean_difference": 10.7, "mean_absolute_difference_as_percent_of_the_mean_size": 2.1, "mean_absolute_difference_in_changes_between_members_as_percent_of_their_mean_size": 52.4}}}, {"quantity": "the length of the bond that breaks, in Å", "methods_and_checks": ["Relaxed in PBE0-D3(BJ), in the DFT code. On 33 measured gas-phase bond lengths, PBE0-D3(BJ) is off by a mean of 0.009 Å (0.5%), and passes the marks that were set beforehand."], "members": [{"member": "GaFCl2", "PBE0-D3(BJ)": 1.725}, {"member": "GaF2Cl", "PBE0-D3(BJ)": 1.72}, {"member": "GaF3", "PBE0-D3(BJ)": 1.715}]}]}